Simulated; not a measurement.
{"material": "amorphous Co₇₆Si₁₃Sc₁₁", "nominal_atomic_percent": {"Co": 76.0, "Sc": 11.0, "Si": 13.0}, "how_its_cells_were_made": "The learned potential PET-OMat-S 1.0 cooled 4 melts of about 100 atoms (starting temperature 1800 to 2100 K) at 20 to 65 K/ps, with its pressure corrected to DFT's, to 45% of their starting temperature, and then to 300 K in a few ps. VASP, in r²SCAN at one k-point, with collinear spin from a ferromagnetic start, then relaxed each glass's atoms and volume at 0 K. So fast a quench leaves more disorder than a real glass has, and the composition may really crystallise or unmix.", "cell": "Number 4 of 4. One cell's values scatter about the glass's.", "atoms_in_the_cell": {"Co": 77, "Sc": 11, "Si": 13}, "structure": {"method": "A learned potential's quench, relaxed in r²SCAN by VASP.", "cubic_cell_side_angstrom": 10.676, "positions_angstrom": {"Co": [[5.21, 9.0, 5.43], [5.71, 10.37, 3.43], [3.11, 4.42, 9.39], [7.83, 5.9, 4.81], [10.63, 10.02, 7.9], [4.33, 8.46, 3.11], [9.11, 8.41, 8.77], [5.61, 10.19, 7.64], [6.75, 4.6, 6.58], [1.18, 5.66, 6.37], [1.58, 0.03, 0.78], [4.81, 5.78, 3.13], [6.49, 4.17, 3.83], [4.95, 0.77, 5.49], [1.75, 0.37, 9.21], [8.06, 10.48, 8.37], [2.13, 6.82, 8.49], [0.75, 9.36, 5.62], [2.04, 9.06, 7.94], [5.19, 2.05, 3.3], [5.76, 2.78, 10.11], [6.51, 1.91, 7.42], [4.0, 1.74, 8.0], [3.57, 0.33, 2.27], [10.6, 6.44, 9.73], [10.24, 1.51, 8.47], [9.62, 7.2, 5.49], [1.64, 2.23, 2.15], [0.8, 6.54, 4.29], [5.78, 5.28, 10.48], [9.75, 3.86, 9.46], [2.57, 3.74, 7.01], [0.26, 7.68, 7.41], [0.44, 7.1, 1.51], [7.63, 9.24, 4.39], [3.76, 5.67, 7.18], [6.03, 1.06, 1.35], [4.53, 7.24, 1.06], [4.46, 8.06, 7.73], [6.86, 6.2, 1.8], [6.61, 8.68, 1.9], [2.71, 6.71, 2.73], [7.17, 1.48, 4.51], [8.04, 6.11, 9.93], [2.2, 6.5, 0.22], [8.73, 4.59, 2.99], [1.11, 4.34, 0.07], [10.64, 3.37, 6.74], [7.68, 4.19, 0.74], [3.66, 4.9, 1.0], [9.15, 9.32, 6.3], [4.81, 9.77, 0.81], [7.71, 2.48, 2.43], [1.72, 3.5, 4.78], [1.25, 0.09, 3.18], [8.28, 3.41, 5.31], [0.83, 8.6, 10.11], [5.61, 3.64, 1.62], [9.17, 1.04, 6.33], [7.92, 9.96, 0.43], [9.86, 3.2, 1.37], [3.12, 10.04, 4.4], [2.5, 8.79, 1.64], [10.02, 0.93, 1.73], [1.59, 2.66, 8.78], [3.44, 10.21, 6.71], [10.46, 9.36, 1.63], [5.01, 3.87, 8.2], [6.03, 6.05, 8.19], [7.99, 0.12, 2.58], [7.23, 4.1, 8.93], [3.16, 5.32, 4.8], [5.29, 6.2, 5.56], [9.8, 10.15, 4.06], [6.0, 0.5, 9.74], [10.02, 10.44, 10.15], [3.17, 8.55, 10.06]], "Sc": [[9.07, 5.63, 7.53], [2.86, 7.72, 5.62], [0.99, 4.71, 2.59], [1.48, 1.2, 6.44], [9.0, 7.5, 2.99], [10.17, 2.16, 4.04], [6.35, 8.26, 9.77], [7.11, 7.84, 6.74], [4.74, 3.28, 5.61], [3.42, 2.07, 0.22], [8.26, 1.81, 10.34]], "Si": [[6.3, 7.45, 3.9], [0.93, 4.81, 8.43], [1.05, 8.52, 3.43], [3.56, 3.73, 2.98], [8.57, 2.89, 7.58], [3.95, 10.33, 9.12], [7.11, 10.6, 6.14], [9.61, 5.43, 0.86], [10.11, 4.81, 4.95], [9.11, 7.92, 0.29], [4.17, 6.52, 9.5], [0.51, 1.99, 10.66], [2.92, 1.67, 4.11]]}}, "density": {"method": "The volume that VASP's r²SCAN gave after the learned potential's quench.", "known_error": "Against 31 measured amorphous metals it was 3% high on average, and its root-mean-square error in a change was 9%.", "g_per_cm3": 7.36}}